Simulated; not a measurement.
{"formula": "Y2NiCu3Al4", "space_group": "P-4m2", "property": "plasma frequency and Fermi velocity", "method": {"name": "r²SCAN", "program": "The DFT code and BoltzTraP2 26.3.1", "known_error": "In our tests on 28 metals, its plasma frequencies missed the measured ones by 13% in the median and were mostly too high, most of all in the magnets Fe and FeSn, at 1.7 and 2.6 times the measured."}, "notes": ["BoltzTraP2 interpolated the bands from 1904 irreducible k-points. The sums over the Fermi surface are at 300 K, without spin–orbit coupling. The plasma frequency is Drude's, unscreened. All electrons are taken to have one mean free path λ, which isn't calculated. Correlations that make electrons heavier are left out."], "values": {"plasma_frequency_eV": 5.33, "rms_fermi_velocity_1e5_m_per_s": 6.0, "resistivity_times_mean_free_path_1e-16_ohm_m2": 10.7, "lowest_plasma_frequency_eV": 4.63, "highest_plasma_frequency_eV": 5.65, "resistivity_times_mean_free_path_along_best_axis_1e-16_ohm_m2": 9.29, "resistivity_times_mean_free_path_along_worst_axis_1e-16_ohm_m2": 15.3}, "structure": {"cell": {"a": 4.114, "c": 9.978}, "sites": [["Y", "2g", 0, 0.5, 0.2431], ["Ni", "1a", 0, 0, 0], ["Cu", "1b", 0.5, 0.5, 0], ["Cu", "2g", 0, 0.5, 0.6368], ["Al", "1c", 0.5, 0.5, 0.5], ["Al", "1d", 0, 0, 0.5], ["Al", "2g", 0, 0.5, 0.8786]], "relaxed_in": "r²SCAN", "starting_structure": "a calculated one from the Alexandria database"}, "ground_state": {"method": "r²SCAN", "program": "dft", "energy_above_hull_meV_per_atom": 62, "magnetic_order": "none"}, "notes_on_the_results": {"notes": ["The plasma frequency is 5.65 eV in the ab plane and 4.63 along c, with a root mean square of 5.33. On their own k-mesh, these sums have 0.51 states per eV and atom at the Fermi level.", "The resistivity times λ is 9.29 × 10⁻¹⁶ Ω m² in the ab plane and 15.3 along c, with a harmonic mean of 10.7."]}, "run_times": {"this_property": ["r²SCAN single point with band energies (10 atoms, 256 k-points, bands at 56 k-points): 26 s on 4 vCPUs (Intel Xeon).", "r²SCAN single point with band energies, 9 runs (10 atoms, 256 k-points): from 8 s (bands at 126 k-points) to 30 s (bands at 952 k-points) on 16 vCPUs, summing to 2.7 min.", "BoltzTraP2, band interpolation and Boltzmann transport, 5 runs (10 atoms, 8 bands): from 6 s (56 irreducible k-points) to 28 s (1,904 irreducible k-points) on 4 vCPUs (Intel Xeon), summing to 60 s.", "Together these used 49 vCPU-minutes."]}}